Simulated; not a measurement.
{"formula": "Ba2Pd2Pt", "space_group": "Immm", "property": "orbital make-up of the electronic states", "method": {"name": "r²SCAN, with Löwdin's projections of the states", "program": "our DFT code", "known_error": "In our tests on 61 crystals, our DFT code and VASP agreed within 0.05 eV on a centre and 1 point on a share nine times in ten, but another choice of orbitals often changes a share by 10 to 60% of itself, and typically moves a centre by 0.1 eV, or by 0.3 for an early metal's d and 0.7 for a metal's p."}, "notes": ["Our DFT code projects the states on free atoms' orbitals, made orthogonal by Löwdin's method, and our own script averages over energy, so counts and shares are approximate.", "A shell's centre is the mean energy of the middle 80% of its filled states, over all its element's atoms, and its marks are the means around their 10% and 90% points. Its count includes its share of the bonds, so a formally empty shell has one too.", "Energies are from the Fermi level, and states are counted down to −12 eV, or −17 for Ba 5p. A shell may have gaps between its marks, so its centre is a mean and needn't be a level. Weight in a distant band can pull a mark far out, and the centre too.", "Densities of states are of both spins, and are converged to about 5%, except beside narrow peaks and in dips. Those at the Fermi level are averaged over about 0.1 eV, so beside a steep edge they take in its tail.", "The rest of the states lies in shells that aren't named, such as most elements' outer s, or in no orbital, as between the atoms. Most metals' empty p shells aren't projected on, so their neighbours' counts and shares take in part of that weight.", "The empty d shell of Ba is projected on for the shares, and not for the counts.", "The d shell of Ba is wide enough to take in part of the neighbours' states, so its weight at the Fermi level can be too high.", "These states are calculated without spin–orbit coupling, which would split Ba 5p and Pt 5d."], "values": {"filled_shells": {"Ba 5p": {"electrons_per_atom": 6.0, "centre_eV": -13.76, "lower_mark_eV": -14.2, "upper_mark_eV": -13.1}, "Pd 4d": {"electrons_per_atom": 9.6, "centre_eV": -2.61, "lower_mark_eV": -3.9, "upper_mark_eV": -1.4}, "Pt 5d": {"electrons_per_atom": 9.4, "centre_eV": -2.5, "lower_mark_eV": -3.8, "upper_mark_eV": -1.2}}, "states_at_the_fermi_level_per_eV_per_atom": 0.23, "mean_states_per_eV_per_atom_in_ranges_from_the_fermi_level": {"−1.5 to 0 eV": 0.66, "−0.3 to 0 eV": 0.52, "0 to 0.3 eV": 0.16, "0 to 1.5 eV": 0.54}, "shares_at_the_fermi_level_percent": {"Pd 4d": 31, "Pt 5d": 26, "Ba 5d": 23, "the rest": 20}, "states_at_the_fermi_level_per_eV_per_atom_of_its_element": {"Ba 5d": 0.13, "Pd 4d": 0.18, "Pt 5d": 0.3}}, "structure": {"cell": {"a": 4.8, "b": 5.597, "c": 9.392}, "sites": [["Ba", "4i", 0, 0, 0.3047], ["Pd", "4g", 0, 0.2491, 0], ["Pt", "2b", 0, 0.5, 0.5]], "relaxed_in": "r²SCAN", "starting_structure": "a calculated one from the Alexandria database"}, "ground_state": {"method": "r²SCAN", "program": "our DFT code", "energy_above_hull_meV_per_atom": 68, "magnetic_order": "none"}, "notes_on_the_results": {"notes": ["Within 1.5 eV of the Fermi level the density of states, per eV and atom and averaged over about 0.1 eV, is highest (1.88) at the lower end of that range. Within 1.5 eV of the Fermi level it is lowest (0.14) at +0.10 eV."]}, "run_times": {"this_property": ["Our DFT code, r²SCAN single point with density of states, 2 runs (5 atoms, 8×8×8 k-mesh, 15×15×15 k-mesh for the density of states): 16 to 17 s each on 16 vCPUs (AMD EPYC).", "Of these, the runs added for the analysis of the shells (methods run: r²SCAN) used 4.3 vCPU-minutes.", "Of these, the runs added for the analysis of the Fermi level (methods run: r²SCAN) used 4.5 vCPU-minutes.", "A calculation may also rest on runs that weren't added for it."]}}